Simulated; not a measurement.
{"formula": "Cu2MgV2O8", "space_group": "P2_1/c", "property": "Bader charges", "method": {"name": "r²SCAN+U (U = 3 eV on Cu and 1 eV on V), with Bader's analysis of the density", "program": "our DFT code", "known_error": "In our tests on over 100 crystals, our DFT code's and VASP's mean charges of an element differed by 0.01 e in the median, and by about 0.3 e at most, in perchlorates, where our DFT code's match a calculation with all the electrons."}, "notes": ["Sites are numbered by element in the order of the structure's list, and are given only where an element's atoms differ by 0.05 e or more.", "A Bader charge is not an oxidation state: in a salt it's usually smaller, and in an alloy it also counts how the atoms share the space.", "Our own script averages the atoms' charges, and gives any maximum of the density on a bond between two like atoms of a non-metal or metalloid to those atoms.", "The remaining notes are on the crystal's structure and ground state.", "In our tests on ten oxides and oxychlorides of divalent Cu, the gap in r²SCAN with a U missed measured ones by 0.4 eV on average, and was from 1.0 too narrow to 0.4 too wide.", "r²SCAN+U can choose the wrong magnetic order, or give one to a crystal that really has none."], "values": {"mean_charges_e": {"Cu": 1.28, "Mg": 1.77, "V": 2.3, "O": -1.12}, "charges_of_unlike_sites_e": {"O1": -0.97, "O2": -1.11, "O3": -1.06, "O4": -1.1, "O5": -1.25, "O6": -1.12, "O7": -1.18, "O8": -1.15}, "mean_basin_volumes_Å3": {"Cu": 10.3, "Mg": 4.8, "V": 7.4, "O": 14.3}}, "structure": {"cell": {"a": 6.445, "b": 8.261, "c": 11.584, "beta": 90.29}, "sites": [["Cu", "4e", 0.1239, 0.0567, 0.376], ["Cu", "4e", 0.2639, 0.6851, 0.3726], ["Mg", "4e", 0.3875, 0.162, 0.95], ["V", "4e", 0.1085, 0.5856, 0.6333], ["V", "4e", 0.3958, 0.0396, 0.653], ["O", "4e", 0.0096, 0.0992, 0.1414], ["O", "4e", 0.0787, 0.2155, 0.9152], ["O", "4e", 0.1631, 0.5116, 0.0941], ["O", "4e", 0.1863, 0.6311, 0.7742], ["O", "4e", 0.31, 0.575, 0.5304], ["O", "4e", 0.3749, 0.0383, 0.7975], ["O", "4e", 0.4179, 0.105, 0.3849], ["O", "4e", 0.4623, 0.2322, 0.6055]], "relaxed_in": "r²SCAN+U (U = 3 eV on Cu and 1 eV on V)", "starting_structure": "a measured one from the Crystallography Open Database"}, "ground_state": {"method": "r²SCAN+U", "program": "our DFT code", "energy_above_hull_meV_per_atom": 0, "magnetic_order": "antiferromagnetic"}, "run_times": {"this_property": ["Our DFT code, r²SCAN+U single point with Bader charges (52 atoms, 72 k-points, spin-polarised): 4.2 min on 16 vCPUs (AMD EPYC)."]}}